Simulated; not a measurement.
{"formula": "Ba2YBiO6", "space_group": "Fm-3m", "property": "surface energy and band edges", "of": {"face": "(1 0 0)", "terminations": ["YBiO4, with Ba2O2 at 2.15 Å beneath it as cut", "Ba2O2, with YBiO4 at 2.15 Å beneath it as cut"]}, "method": {"name": "r²SCAN on a slab, with HSE06 for the band edges that are marked so", "program": "dft", "known_error": "In our tests on ten faces, ionisation energies were on average 0.4 eV off in HSE06 and 0.8 in r²SCAN, and up to 1.1 and 1.7 too low (MgO), and seven faces' affinities 0.3 and 0.4 eV off on average, and up to 0.9 and 1.2; the surface energy is untested."}, "notes": ["The band edges are the crystal's own, and leave out the face's states in the gap, which either side may hold.", "The cut breaks 21.6 Ba–O (3.04 Å), 2.7 Bi–O (2.09 Å) and 2.7 Y–O (2.21 Å) bonds per nm², for the two new faces together.", "The slab's two sides differ, so its energy and stress are their means, and any pair of numbers is in the order of the terminations.", "The slab is bare and stoichiometric. A learned potential (PET-OMat) chose its cut and starting positions, from which r²SCAN relaxed it, with its middle held. A reconstruction may have been missed.", "The remaining notes are on the crystal's structure and ground state.", "A real form can lie above another if it is made at high pressure or temperature. DFT can also misrank two forms, as r²SCAN puts rutile above anatase, and hcp Co above bcc.", "The gap in r²SCAN is typically 20 to 30% too narrow, by our tests."], "caution": "Some of these results are doubtful; see the notes after them.", "values": {"mean_surface_energy_J_per_m2": 1.05, "ionisation_energy_eV": [5.31, 4.64], "electron_affinity_eV": [2.49, 1.82], "ionisation_energy_hse06_eV": [5.95, 5.37], "electron_affinity_hse06_eV": [2.09, 1.51], "filled_surface_states_above_valence_top_eV": 0.59, "empty_surface_states_below_conduction_bottom_eV": 1.37, "mean_tensile_surface_stress_averaged_over_directions_N_per_m": 1.4, "outer_atoms_move_out_from_slab_middle_A": [{"Y": -0.01, "Bi": -0.11, "O": -0.09}, {"O": 0.01, "Ba": -0.21}]}, "structure": {"cell": {"a": 8.604}, "sites": [["Ba", "8c", 0.25, 0.25, 0.25], ["Y", "4a", 0, 0, 0], ["Bi", "4b", 0.5, 0.5, 0.5], ["O", "24e", 0.2571, 0, 0]], "relaxed_in": "r²SCAN", "starting_structure": "a measured one from the Crystallography Open Database", "slab": {"atoms": 50, "thickness_A": 21.5, "surface_cell": {"a": 6.08, "b": 6.08, "gamma": 90.0}}}, "ground_state": {"method": "r²SCAN", "program": "dft", "energy_above_hull_meV_per_atom": 7, "magnetic_order": "none"}, "notes_on_the_results": {"notes": ["Relaxed in a learned potential, the crystal itself gains a little by distorting, which may have lowered this surface energy by up to 0.05 J/m².", "The values leave out spin–orbit coupling, which takes the crystal's gap from 2.81 to 2.85 eV, and can move both band edges.", "The remaining notes are on the crystal's structure and ground state.", "The crystal lies 7 meV per atom above another structure of this formula, one built by analogy with a form of Ba₂TbBiO₆, in space group C2/m."]}, "run_times": {"this_property": ["The learned potential PET-OMat, first guess at the structure, which DFT may not use (10 atoms): 9 s on 4 vCPUs (AMD EPYC).", "The learned potential PET-OMat, screening and relaxations of candidate slabs, 3 runs (at most 128 atoms): from 84 s (1 face) to 4.2 min (8 faces) on 16 vCPUs (Intel Xeon), summing to 8.0 min.", "r²SCAN single point, 12 runs: from 17 s (40 atoms, 12 k-points, cell with vacuum) to 3.2 min (100 atoms, 54 k-points, cell with vacuum) on 16 vCPUs (AMD EPYC), summing to 9.7 min.", "r²SCAN single point, 9 runs: from 8 s (10 atoms, 80 k-points) to 57 s (10 atoms, 1,134 k-points) on 4 vCPUs (AMD EPYC), summing to 3.4 min.", "r²SCAN relaxation in a fixed cell, 9 runs (cell with vacuum): from 17 s (30 atoms, 9 k-points, 7 steps) to 5.4 min (100 atoms, 24 k-points, 8 steps) on 16 vCPUs (AMD EPYC), summing to 11 min.", "r²SCAN single point with band energies, 3 runs (cell with vacuum): from 41 s (50 atoms, 25 k-points, bands at 10 k-points) to 96 s (100 atoms, 8 k-points, bands at 14 k-points) on 16 vCPUs (AMD EPYC), summing to 3.1 min.", "r²SCAN single point with band energies (10 atoms, 4×4×4 k-mesh, bands at 1 k-point): 6 s on 4 vCPUs (AMD EPYC).", "HSE06 single point (10 atoms, 4×4×4 k-mesh): 13 s on 16 vCPUs (AMD EPYC).", "HSE06 single point, 3 runs (cell with vacuum): from 3.5 min (30 atoms, 9 k-points) to 4.1 h (60 atoms, 8 k-points) on 16 vCPUs (AMD EPYC), summing to 4.3 h.", "Together these used 78 vCPU-hours.", "These runs were for 5 cuts of its faces together."]}}